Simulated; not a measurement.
{"formula": "RbPbPS4", "space_group": "P2_12_12_1", "property": "effective masses", "method": {"name": "r²SCAN+rVV10 without spin–orbit coupling or phonons, as the bare bands' conductivity masses, averaged over each edge's carriers at 300 K", "program": "The DFT code and BoltzTraP2 26.3.1"}, "notes": ["A carrier's mass is the harmonic mean over directions.", "The distance to the next band is the least at one k-point, among the states within 0.1 eV of the edge.", "Spin–orbit coupling on its heavy atoms can change the masses markedly.", "Coordinates of k are in the reciprocal axes of the conventional cell.", "The remaining notes are on the crystal's structure and ground state.", "The gap in r²SCAN+rVV10 is typically 20 to 30% too narrow, by our tests.", "With spin–orbit coupling a gap in r²SCAN+rVV10 is usually too narrow, so it needn't be nearer the real one than the gap without."], "caution": "Some of these results are doubtful; see the notes after them.", "values": {"electron_mass_mₑ": 0.84, "electron_masses_by_direction_mₑ": {"along a": 0.4, "along b": 0.97, "along c": 34}, "electron_density_of_states_mass_mₑ": 2.1, "effective_density_of_conduction_states_at_300_K_per_cm3": 7.9e+19, "conduction_bottom_at": "zone-boundary point k = (0.5, 0, 0)", "distance_to_the_next_conduction_band_eV": 0.0, "hole_mass_mₑ": 3.6, "hole_masses_by_direction_mₑ": {"along b": 1.8, "along a": 4.0, "along c": 37}, "hole_density_of_states_mass_mₑ": 8.0, "effective_density_of_valence_states_at_300_K_per_cm3": 5.7e+20, "valence_top_at": "near k = (0.48, 0.23, 0)", "distance_to_the_next_valence_band_eV": 0.0}, "structure": {"cell": {"a": 6.435, "b": 6.712, "c": 17.191}, "sites": [["Rb", "4a", 0.0114, 0.0045, 0.0423], ["Pb", "4a", 0.2117, 0.5262, 0.7302], ["P", "4a", 0.2191, 0.0114, 0.3476], ["S", "4a", 0.0438, 0.5062, 0.0866], ["S", "4a", 0.098, 0.7502, 0.8745], ["S", "4a", 0.1114, 0.2411, 0.8675], ["S", "4a", 0.1511, 0.0336, 0.2304]], "relaxed_in": "r²SCAN+rVV10", "starting_structure": "a measured one from the Crystallography Open Database"}, "ground_state": {"method": "r²SCAN+rVV10", "program": "dft", "energy_above_hull_meV_per_atom": 0, "magnetic_order": "none"}, "notes_on_the_results": {"notes": ["Two bands meet at the conduction bottom.", "Two bands meet at the valence top."], "on_the_method": {"known_error": "We have no test on bands as narrow as its holes', whose masses depend strongly on the functional, and whose real carriers often hop as small polarons."}}, "run_times": {"this_property": ["r²SCAN+rVV10 single point with band energies, 7 runs (28 atoms, 18 k-points): from 12 s (bands at 2 k-points) to 2.6 min (bands at 320 k-points) on 16 vCPUs (AMD EPYC), summing to 10 min.", "BoltzTraP2, band interpolation and Boltzmann transport (28 atoms, 12 bands, 598 irreducible k-points): 8 s on 4 vCPUs (Intel Xeon).", "Together these used 2.8 vCPU-hours."]}}